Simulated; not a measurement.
{"formula": "Ba2Pd4ZnSb3", "space_group": "P-4m2", "property": "orbital make-up of the electronic states", "method": {"name": "r²SCAN, with Löwdin's projections of the states", "program": "our DFT code", "known_error": "In our tests on 61 crystals, our DFT code and VASP agreed within 0.05 eV on a centre and 1 point on a share nine times in ten, but another choice of orbitals often changes a share by 10 to 60% of itself, and typically moves a centre by 0.1 eV, or by 0.3 for an early metal's d and 0.7 for a metal's p."}, "notes": ["Our DFT code projects the states on free atoms' orbitals, made orthogonal by Löwdin's method, and our own script averages over energy, so counts and shares are approximate.", "A shell's centre is the mean energy of the middle 80% of its filled states, over all its element's atoms, and its marks are the means around their 10% and 90% points. Its count includes its share of the bonds, so a formally empty shell has one too.", "In our tests against measurement (in arXiv:1505.05245 and arXiv:2007.11150), r²SCAN put the d states of Zn and Cd 1.6 to 3.2 eV too high.", "Energies are from the Fermi level, and states are counted down to −12 eV, or −17 for Ba 5p, Zn 3d, Sb 5s and Sb 5p. A shell may have gaps between its marks, so its centre is a mean and needn't be a level. Weight in a distant band can pull a mark far out, and the centre too.", "Densities of states are of both spins, and are converged to about 5%, except beside narrow peaks and in dips. Those at the Fermi level are averaged over about 0.1 eV, so beside a steep edge they take in its tail.", "The rest of the states lies in shells that aren't named, such as most elements' outer s, or in no orbital, as between the atoms. Most metals' empty p shells aren't projected on, so their neighbours' counts and shares take in part of that weight.", "The empty d shell of Ba is projected on for the shares, and not for the counts.", "The d shell of Ba is wide enough to take in part of the neighbours' states, so its weight at the Fermi level can be too high.", "These states are calculated without spin–orbit coupling, which would split Ba 5p and Sb 5p."], "values": {"filled_shells": {"Ba 5p": {"electrons_per_atom": 6.0, "centre_eV": -13.42, "lower_mark_eV": -13.6, "upper_mark_eV": -12.6}, "Pd 4d": {"electrons_per_atom": 9.4, "centre_eV": -3.1, "lower_mark_eV": -4.4, "upper_mark_eV": -1.7}, "Zn 3d": {"electrons_per_atom": 10.0, "centre_eV": -7.44, "lower_mark_eV": -7.5, "upper_mark_eV": -7.4}, "Sb 5s": {"electrons_per_atom": 1.7, "centre_eV": -9.63, "lower_mark_eV": -10.4, "upper_mark_eV": -4.8}, "Sb 5p": {"electrons_per_atom": 3.9, "centre_eV": -2.98, "lower_mark_eV": -5.0, "upper_mark_eV": -0.5}}, "states_at_the_fermi_level_per_eV_per_atom": 0.47, "mean_states_per_eV_per_atom_in_ranges_from_the_fermi_level": {"−1.5 to 0 eV": 0.57, "−0.3 to 0 eV": 0.49, "0 to 0.3 eV": 0.4, "0 to 1.5 eV": 0.39}, "shares_at_the_fermi_level_percent": {"Sb 5p": 38, "Pd 4d": 27, "Ba 5d": 21, "Sb 5s": 2, "the rest": 11}, "states_at_the_fermi_level_per_eV_per_atom_of_its_element": {"Ba 5d": 0.51, "Pd 4d": 0.33, "Zn 3d": 0.005, "Sb 5s": 0.03, "Sb 5p": 0.6}}, "structure": {"cell": {"a": 4.716, "c": 10.616}, "sites": [["Ba", "2g", 0, 0.5, 0.2491], ["Pd", "1a", 0, 0, 0], ["Pd", "1b", 0.5, 0.5, 0], ["Pd", "2g", 0, 0.5, 0.6153], ["Zn", "1c", 0.5, 0.5, 0.5], ["Sb", "1d", 0, 0, 0.5], ["Sb", "2g", 0, 0.5, 0.8737]], "relaxed_in": "r²SCAN", "starting_structure": "a calculated one from the Alexandria database"}, "ground_state": {"method": "r²SCAN", "program": "our DFT code", "energy_above_hull_meV_per_atom": 36, "magnetic_order": "none"}, "notes_on_the_results": {"notes": ["Within 1.5 eV of the Fermi level the density of states, per eV and atom and averaged over about 0.1 eV, is highest (0.75) at −1.00 eV. It stays above half of that from −1.58 to +0.18 eV, which reaches beyond those 1.5 eV. Within 1.5 eV of the Fermi level it is lowest (0.20) at the upper end of that range."]}, "run_times": {"this_property": ["Our DFT code, r²SCAN single point with density of states, 2 runs (10 atoms, 256 k-points, 1,372-point k-mesh for the density of states): 42 to 44 s each on 16 vCPUs (AMD EPYC).", "Of these, the runs added for the analysis of the shells (methods run: r²SCAN) used 12 vCPU-minutes.", "Of these, the runs added for the analysis of the Fermi level (methods run: r²SCAN) used 11 vCPU-minutes.", "A calculation may also rest on runs that weren't added for it."]}}